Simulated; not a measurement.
{"formula": "BaMgPt2Ga", "space_group": "I-4m2", "property": "plasma frequency and Fermi velocity", "method": {"name": "r²SCAN", "program": "The DFT code and BoltzTraP2 26.3.1", "known_error": "In our tests on 28 metals, its plasma frequencies missed the measured ones by 13% in the median and were mostly too high, most of all in the magnets Fe and FeSn, at 1.7 and 2.6 times the measured."}, "notes": ["BoltzTraP2 interpolated the bands from 180 irreducible k-points. The sums over the Fermi surface are at 300 K, without spin–orbit coupling. The plasma frequency is Drude's, unscreened. All electrons are taken to have one mean free path λ, which isn't calculated. Correlations that make electrons heavier are left out."], "values": {"plasma_frequency_eV": 4.63, "rms_fermi_velocity_1e5_m_per_s": 6.19, "resistivity_times_mean_free_path_1e-16_ohm_m2": 14.9, "lowest_plasma_frequency_eV": 4.16, "highest_plasma_frequency_eV": 4.84, "resistivity_times_mean_free_path_along_best_axis_1e-16_ohm_m2": 13.3, "resistivity_times_mean_free_path_along_worst_axis_1e-16_ohm_m2": 19.6}, "structure": {"cell": {"a": 4.335, "c": 11.573}, "sites": [["Ba", "2a", 0, 0, 0], ["Mg", "2c", 0, 0.5, 0.25], ["Pt", "4e", 0, 0, 0.3784], ["Ga", "2d", 0, 0.5, 0.75]], "relaxed_in": "r²SCAN", "starting_structure": "a calculated one from the Alexandria database"}, "ground_state": {"method": "r²SCAN", "program": "dft", "energy_above_hull_meV_per_atom": 66, "magnetic_order": "none"}, "notes_on_the_results": {"notes": ["The plasma frequency is 4.84 eV in the ab plane and 4.16 along c, with a root mean square of 4.63. On their own k-mesh, these sums have 0.47 states per eV and atom at the Fermi level.", "The resistivity times λ is 13.3 × 10⁻¹⁶ Ω m² in the ab plane and 19.6 along c, with a harmonic mean of 14.9."]}, "run_times": {"this_property": ["r²SCAN single point with band energies, 3 runs (5 atoms, 400 k-points): from 16 s (bands at 87 k-points) to 34 s (bands at 320 k-points) on 4 vCPUs (AMD EPYC), summing to 73 s.", "BoltzTraP2, band interpolation and Boltzmann transport, 2 runs (5 atoms, 4 bands): 10 s (180 irreducible k-points) and 12 s (87 irreducible k-points) on 4 vCPUs (AMD EPYC).", "Together these used 6.3 vCPU-minutes."]}}